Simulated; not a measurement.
{"formula": "K2CeNp2S6", "space_group": "C2/m", "property": "electric field gradients and quadrupole couplings", "method": {"name": "r²SCAN+rVV10", "program": "dft", "known_error": "In our tests on 74 crystals, none a known magnet or with a U, 83 quadrupole couplings lay typically 10% from the measured ones, but small ones can be far off, and in four salts with nearly degenerate d orbitals Fe's Mössbauer splittings were mostly 1.6 to 3 times too large."}, "notes": ["The gradients are for atoms at rest. Vzz is the tensor's principal value of largest size. A coupling is the size of eQVzz/h, for the isotope's tabulated quadrupole moment Q (Stone, IAEA, INDC(NDS)-0833, 2021). A site's number counts its element's sites in the structure's order.", "Spin–orbit coupling is left out, which can move the gradients at and beside Ce and Np. In our tests it moved some heavy elements' by next to nothing, and Bi's in Bi₂Se₃ by over half.", "The gradients are those of the magnetic state, whose order, uneven filling of the orbitals or slight distortion can give a site a gradient or an asymmetry that the structure's symmetry forbids. Where it makes a site's atoms differ, the largest is given. An NQR line leaves out the hyperfine field of that order, which would split it.", "The remaining notes are on the crystal's structure and ground state.", "r²SCAN leaves the 4f electron of trivalent Ce at the Fermi level, which can make an insulator a metal. A partly filled 4f shell has several states in r²SCAN, and a calculation can end in one that is up to 0.1 eV per atom above the lowest.", "A partly filled 5f shell has several states in r²SCAN, and a calculation can end in one that is up to 0.1 eV per atom above the lowest, with another gap and another ranking of the magnetic orders.", "The ground state's moments on neptunium are the spins alone, without the orbital moments that spin–orbit coupling brings. The real moments on neptunium, and their order, may be quite different, or they may vanish.", "r²SCAN puts the filled 5f levels of neptunium too high and the empty ones too low, so the real gap may be much wider than r²SCAN's.", "With spin–orbit coupling a gap in r²SCAN+rVV10 is usually too narrow, so it needn't be nearer the real one than the gap without.", "r²SCAN+rVV10 can choose the wrong magnetic order, or give one to a crystal that really has none."], "caution": "The crystal's structure or ground state is in some doubt; see the notes after the results.", "structure": {"cell": {"a": 7.088, "b": 12.276, "c": 7.706, "beta": 107.75}, "sites": [["K", "4g", 0, 0.1671, 0], ["Ce", "2c", 0, 0, 0.5], ["Np", "4h", 0, 0.3345, 0.5], ["S", "4i", 0.2639, 0, 0.299], ["S", "8j", 0.2316, 0.1683, 0.6997]], "relaxed_in": "r²SCAN+rVV10", "starting_structure": "a calculated one from the Alexandria database"}, "values": {"sites": {"K": {"Vzz_1e21_V_per_m2": -1.42, "asymmetry": 0.0, "Vzz_axis": "at 47° to its shortest bond (to S)", "isotope": "39K", "quadrupole_coupling_size_MHz": 2.07, "highest_NQR_line_MHz": 1.03}, "Ce": {"Vzz_1e21_V_per_m2": null}, "Np": {"Vzz_1e21_V_per_m2": null}, "S1": {"Vzz_1e21_V_per_m2": 0.72, "asymmetry": 0.79, "isotope": "33S", "quadrupole_coupling_size_MHz": 1.21, "highest_NQR_line_MHz": 0.665}, "S2": {"Vzz_1e21_V_per_m2": 0.49, "asymmetry": 0.64, "isotope": "33S", "quadrupole_coupling_size_MHz": 0.821, "highest_NQR_line_MHz": 0.438}}}, "ground_state": {"method": "r²SCAN+rVV10", "program": "dft", "energy_above_hull_meV_per_atom": 38, "magnetic_order": "ferromagnetic", "kind_of_order_is_decided_in_this_method": false}, "notes_on_the_results": {"notes": ["In 10²¹ V/m², Vzz comes out as +5.55 (asymmetry 0.33) at Ce and +19.8 (asymmetry 0.08) at Np. That isn't given as a value, since the f shell may be partly filled, and this calculation can't be relied on for which of its orbitals are filled.", "The remaining notes are on the crystal's structure and ground state.", "The magnetic order is undecided, since the lowest states are too close to rank with confidence."]}, "run_times": {"this_property": ["r²SCAN+rVV10 single point with electric field gradients (11 atoms, 162 k-points, spin-polarised): 2.5 min on 16 vCPUs (Intel Xeon)."]}}